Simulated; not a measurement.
{"formula": "MgMoN2", "space_group": "P6_3/mmc", "property": "point defect", "of": {"defect": "Mg vacancy"}, "method": {"name": "HSE06 supercell at one k-point, with the atoms held where r²SCAN left them after a search in PBEsol, and corrected for its size", "program": "VASP 6.6.1, with our DFT code for the band gap and the permittivities, and pydefect 0.10.1 for the correction", "known_error": "This sort of defect wasn't checked systematically, but donors' levels deeper than 0.1 eV were 0.3 eV from measured ones on average, and anion vacancies' 0.5 eV."}, "notes": ["Charges from +2 to −2 were calculated, in a supercell of 96 atoms whose images lie 10.1 Å apart. There, at one mean-value k-point, away from Γ, VASP relaxed ten defect structures with PBEsol, and then, with r²SCAN, the best at each charge that the defect held. A relaxation stops, often at its first step in the second functional, once it is predicted to gain under 4 meV more in the first or 8 meV in the second, and that gain is counted. One that runs out of steps may have up to 50 meV left. The size correction (after Kumagai and Oba) uses a static permittivity of 11.0 to 17.3 by axis.", "At a charge of 0 or above, the vacancy's holes can bond the anions around it in many ways. So further starting structures brought those anions together, or moved one towards the empty site. The most promising new structures, if any, were also relaxed in r²SCAN, and count where it finds them clearly lower. A still lower one isn't ruled out.", "A shallow level's depth isn't the hybrid's own, since the model takes its mass and permittivity from the study in r²SCAN."], "caution": "Some of these results are doubtful; see the notes after them.", "structure": {"cell": {"a": 2.909, "c": 10.527}, "sites": [["Mg", "2a", 0, 0, 0], ["Mo", "2c", "1/3", "2/3", 0.25], ["N", "4f", "1/3", "2/3", 0.6275]], "relaxed_in": "r²SCAN", "starting_structure": "a measured one from the Crystallography Open Database"}, "values": {"host_band_gap_eV": 1.24, "stable_charges": [0, -1, -2], "transition_levels": [{"charges": "0/-1", "above_valence_band_eV": 0.03, "below_conduction_band_eV": 1.22, "kind": "shallow acceptor"}, {"charges": "-1/-2", "above_valence_band_eV": 0.1, "below_conduction_band_eV": 1.14, "kind": "shallow acceptor"}]}, "ground_state": {"method": "r²SCAN", "program": "our DFT code", "energy_above_hull_meV_per_atom": 0, "magnetic_order": "none"}, "notes_on_the_results": {"notes": ["VASP then ran HSE06 on two of the defect's structures and on the perfect cell, with the atoms held. Those are the states that were stable in r²SCAN or might become so, and the hybrid hasn't tested any other charge. The valence-band top is the perfect cell's highest level, moved by r²SCAN's step from its k-point to the true top, and the gap of 1.2 eV is HSE06's by our DFT code.", "As the Fermi level rises through the gap, the defect's charge goes from 0 to −1, then −2. (0/−1) is shallow: no deeper state of its hole was found, and a hydrogen-like model with a calculated band mass of 0.43 free-electron masses binds it by roughly 0.026 eV. (−1/−2) is shallow: no deeper state of its hole was found, and a hydrogen-like model with a calculated band mass of 0.43 free-electron masses binds it by roughly 0.1 eV. No positive state was found to be stable in the gap.", "Counting from the valence-band top, the study from r²SCAN's energies, in the same gap, has (0/−1) shallow, about 0.026 eV from the valence-band top by a hydrogen-like model; (−1/−2) shallow, about 0.1 eV from the valence-band top by a hydrogen-like model.", "At a charge of −2, its 6 nearest N (at first 2.15 Å away) move about 0.05 Å outwards.", "In HSE06 some of the charge is in a band at a charge of −1, so that state is left out.", "These further numbers aren't settled. A state at a charge of −1 isn't counted, since some of the charge is in a band. If it is counted, then by HSE06's own states, at −1 and −2, (−1/−2) lies 0.09 eV above the valence-band top. The energy of so spread a hole depends on the cell. At its one k-point, the perfect crystal's highest filled level lies 0.52 eV below the valence-band top, and the hole gains up to 0.14 eV by exchange with itself.", "The remaining notes are on the crystal's structure and ground state.", "At its size, the gap in r²SCAN is typically 20 to 40% too narrow, by our tests, and can be under half the real one."]}, "run_times": {"this_property": ["Our DFT code, r²SCAN single point (8 atoms, 192 k-points): 4 s on 4 vCPUs (AMD EPYC).", "Our DFT code, HSE06 single point with band energies (8 atoms, 243 k-points, bands at 1 k-point): 13 s on 16 vCPUs (AMD EPYC).", "Our DFT code, HSE06 single point (8 atoms, 243 k-points): 11 s on 16 vCPUs (AMD EPYC).", "Our DFT code, r²SCAN single point with band energies (8 atoms, 300 k-points, bands at 4 k-points): 5 s on 4 vCPUs (AMD EPYC).", "Our DFT code, r²SCAN DFPT Γ-point phonons, permittivity and Born charges with their ground state (8 atoms, 243 k-points, further k-points of its own for the field's response): 12 s on 16 vCPUs (AMD EPYC).", "pydefect, finite-size charge corrections, 7 runs: 2 to 3 s each on 4 vCPUs, summing to 17 s.", "Its runs, timed or not, include those on the perfect crystal, and the semilocal search for the defect's structures."]}}